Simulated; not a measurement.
{"formula": "CdSb", "space_group": "Pbca", "property": "the elastic constants, and the bulk, shear and Young's moduli", "method": {"name": "small strains, starting from the crystal as relaxed in BLYP", "program": "our DFT code", "run_in": "BLYP", "as_run": ["Our DFT code strained the relaxed crystal, in BLYP."], "in_general": "The cell is strained slightly along each independent direction, its atoms are relaxed, and the elastic constants are read from the stresses, in the ground state's own method and magnetic order. The moduli are Hill's means for a dense polycrystal at 0 K. They say how a perfect crystal gives at first, and nothing of when it yields or breaks. Our DFT code, VASP or ABINIT gives the forces and stresses, and our own scripts fit the constants to them. Outside our DFT code they also relax the atoms, and they correct VASP's stress for its cutoff."}, "notes": ["Our DFT code strained the relaxed crystal, in BLYP."], "caution": "Some of these results are doubtful; see the notes after them.", "values": {"bulk_modulus_in_GPa": 29, "shear_modulus_in_GPa": 15, "Young's_modulus_in_GPa": 37}, "structure": {"cell": {"a": 6.892, "b": 8.568, "c": 8.967}, "sites": [["Cd", "8c", 0.0476, 0.1214, 0.1339], ["Sb", "8c", 0.1355, 0.5725, 0.8987]], "relaxed_in": "BLYP", "starting_structure": "a measured one from the Crystallography Open Database"}, "notes_on_the_results": {"notes": ["Elastic constants in GPa (atoms relaxed under strains of about 2%, x along a and y in the plane of a and b): C₁₁ = 36.1, C₁₂ = 21.8, C₁₃ = 20.1, C₂₂ = 54.2, C₂₃ = 17.9, C₃₃ = 49.8, C₄₄ = 13.7, C₅₅ = 19.1, C₆₆ = 15.6.", "A polycrystal, by Hill's mean: bulk modulus 28.5 GPa, shear modulus 14.6 GPa, Young's modulus 37.4 GPa, Poisson's ratio 0.28.", "A strain moves atoms by up to 0.07 Å, so a constant may depend on the strain's size."]}, "run_times": {"this_calculation": ["Our DFT code, BLYP relaxation in a fixed cell for the elastic constants, 7 runs (16 atoms, 640 k-points): from 1.8 min (5 steps) to 8.4 min (6 steps) on 16 vCPUs, summing to 36 min.", "Our DFT code, BLYP single point for the elastic constants (16 atoms, 640 k-points): 34 s on 16 vCPUs (AMD EPYC).", "Together these used 9.7 vCPU-hours."]}}